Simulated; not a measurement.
{"formula": "EuVO4", "space_group": "I4_1/a", "property": "relaxed structure and formation energy", "method": {"name": "r²SCAN", "program": "dft", "known_error": "On oxides and halides in our tests, it missed measured formation enthalpies by 0.07 eV per atom and volumes by 1% on average. Its competing phases and elements may have used any of our builds. Put on one zero, their energies agreed within 0.13 meV per atom in nine of ten, but about one magnetic run in fifty ended in another state."}, "notes": ["A learned potential took the relaxation's first steps, and DFT finished it. No distortion of lower symmetry was looked for, except any that an order of spins or orbitals brings, so the crystal may be unstable against one.", "The hull is built from a list of measured and predicted phases of these elements, in the same method. Most of those were relaxed by a learned potential and then loosely by DFT, which in a few left the potential's cell as it was.", "In our tests the cohesive energies of 22 transition metals missed by 0.4 eV per atom on average, and a compound carries its elements' errors in proportion.", "The formation energy is relative to distorted bcc Eu (antiferromagnetic in r²SCAN), bcc V and O₂ molecules.", "A real form can lie above another if it is made at high pressure or temperature. DFT can also misrank two forms, as r²SCAN puts rutile above anatase, and hcp Co above bcc.", "r²SCAN puts Eu's filled 4f levels too high, which narrows the gap of a compound of divalent Eu or closes it, and its volume can be 5% too small. It also binds trivalent Eu too weakly, by about 0.6 eV for each Eu atom beyond its usual error, in our test against measurement.", "Beside the open 4f shell of trivalent Ce, Eu or Yb, the gap in r²SCAN usually opens at the 4f levels, and was 4 to 8 times too narrow in our tests on five oxides.", "r²SCAN can choose the wrong magnetic order, or give one to a crystal that really has none."], "caution": "Some of these results are doubtful; see the notes after them.", "values": {"formation_energy_eV_per_atom": -2.969, "energy_above_hull_meV_per_atom": 12, "cohesive_energy_eV_per_atom": 6.01, "band_gap_eV": 0.46, "gap_is_direct": false, "least_direct_gap_eV": 0.49, "density_g_per_cm3": 5.99, "volume_Å3_per_atom": 12.32, "magnetic_order": "ferromagnetic", "kind_of_order_is_decided_in_this_method": false, "net_moment_μB_per_formula_unit": 6.0, "dimensions_of_bonding": 3, "is_polar": false, "nearest_neighbours_Å": {"V–O": 1.72, "Eu–O": 2.41}, "neighbours": {"Eu": "8 O (4 at 2.41 and 4 at 2.43 Å) [EuO₈ triangular dodecahedron]", "V": "4 O at 1.72 Å [VO₄ tetrahedron, angles 106 to 116°]", "O": "1 V at 1.72 Å and 2 Eu at 2.41 and 2.43 Å"}, "shortest_distances_of_other_pairs_Å": {"Eu–V": 3.6, "Eu–Eu": 3.82, "V–V": 3.82}, "lowest_mixture_of_other_formulas": [{"formula": "EuV2O6", "space_group": "Pnma", "share_of_atoms": 0.5, "formation_energy_eV_per_atom": -2.851, "structure_is_by_analogy": true}, {"formula": "Eu2VO5", "space_group": "C2/c", "share_of_atoms": 0.444, "formation_energy_eV_per_atom": -3.15, "structure_is_by_analogy": true}, {"formula": "O2", "space_group": "C2/m", "share_of_atoms": 0.056, "formation_energy_eV_per_atom": -0.028, "structure_is_from": "the Materials Project"}], "energy_above_that_mixture_meV_per_atom": -142}, "structure": {"origin_choice": 2, "cell": {"a": 5.094, "c": 11.4}, "sites": [["Eu", "4a", 0, 0.25, 0.125], ["V", "4b", 0, 0.25, 0.625], ["O", "16f", 0.1404, 0.0007, 0.7054]], "relaxed_in": "r²SCAN", "before_relaxation": {"source": "a calculated one from the Materials Project", "space_group": "I4_1/a", "origin_choice": 2, "cell": {"a": 5.11, "c": 11.386}, "sites": [["Eu", "4a", 0, 0.25, 0.125], ["V", "4b", 0, 0.25, 0.625], ["O", "16f", 0.1402, 0.001, 0.7061]]}}, "notes_on_the_results": {"notes": ["Through its 8 O, Eu shares edges with 4 Eu, and corners with 8 V. Through its 4 O, V shares corners with 8 Eu.", "The crystal lies 12 meV per atom above another structure of this formula, one from the Materials Project in space group I4_1/amd. That structure has a formation energy of −2.981 eV per atom and 13.9 Å³ per atom, and is listed with 12 atoms in its primitive cell. On its own mesh of k-points, that structure's gap is 0.5 eV in r²SCAN (a full calculation may find another magnetic order, and a gap that differs by about 1 eV). The Materials Project or the COD lists a sample in that space group.", "The relaxed crystal is itself among the listed phases, one from the Materials Project, and the Materials Project or the COD lists a sample in its space group.", "Its Eu has a moment of about 6 μB, which marks it as trivalent, or nearly so. The real trivalent ion has no moment in its ground state, since its orbital moment, which is left out here, cancels its spin. r²SCAN also puts its one empty majority-spin 4f level at or just above the Fermi level, which closes any real gap or makes it far too narrow.", "The magnetic order is undecided, since the lowest states are too close to rank with confidence.", "The gap depends on the order: in r²SCAN and on the same k-points, another state, with opposed spins and no net moment, has a gap that is 0.08 eV wider.", "The band gap is indirect, from Γ to a point near k = (0.31, 0, 0). Both edges of the gap belong to the majority spin. The least direct gap within one spin lies at Γ. Here k is in the reciprocal axes of the conventional cell."]}, "run_times": {"relaxation_and_ground_state": ["r²SCAN single point, 7 runs (spin-polarised): from 7 s (12 atoms, 75 k-points) to 76 s (24 atoms, 64 k-points, light settings) on 4 vCPUs, summing to 2.9 min.", "r²SCAN single point, 2 runs (24 atoms, 64 k-points, spin-polarised, light settings): 18 to 24 s each on 16 vCPUs (AMD EPYC).", "r²SCAN relaxation (12 atoms, 128 k-points, spin-polarised, 5 steps): 10 s on 16 vCPUs (AMD EPYC).", "r²SCAN single point with band energies, 2 runs (12 atoms, 256 k-points, spin-polarised): 16 s (bands at 14 k-points) and 23 s (bands at 144 k-points) on 4 vCPUs (AMD EPYC 9R45).", "Together these used 28 vCPU-minutes."]}}